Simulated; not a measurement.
{"formula": "AgRuO4", "space_group": "P-1", "property": "Bader charges", "method": {"name": "r²SCAN, with Bader's analysis of the density", "program": "our DFT code", "known_error": "In our tests on over 100 crystals, our DFT code's and VASP's mean charges of an element differed by 0.01 e in the median, and by about 0.3 e at most, in perchlorates, where our DFT code's match a calculation with all the electrons."}, "notes": ["Sites are numbered by element in the order of the structure's list, and are given only where an element's atoms differ by 0.05 e or more.", "A Bader charge is not an oxidation state: in a salt it's usually smaller, and in an alloy it also counts how the atoms share the space.", "Our own script averages the atoms' charges, and gives any maximum of the density on a bond between two like atoms of a non-metal or metalloid to those atoms.", "The remaining notes are on the crystal's structure and ground state.", "r²SCAN can choose the wrong magnetic order, or give one to a crystal that really has none."], "caution": "The crystal's structure or ground state is in some doubt; see the notes after the results.", "structure": {"cell": {"a": 4.906, "b": 5.379, "c": 6.427, "alpha": 68.25, "beta": 74.35, "gamma": 88.49}, "sites": [["Ag", "2i", 0.146, 0.3538, 0.296], ["Ru", "2i", 0.2961, 0.0986, 0.832], ["O", "2i", -0.0021, 0.1627, 0.0928], ["O", "2i", 0.1991, 0.3788, 0.6229], ["O", "2i", 0.4252, 0.7666, 0.0898], ["O", "2i", 0.4381, -0.0006, 0.4131]], "relaxed_in": "r²SCAN", "starting_structure": "a calculated one from the Alexandria database"}, "values": {"mean_charges_e": {"Ag": 0.93, "Ru": 2.11, "O": -0.76}, "charges_of_unlike_sites_e": {"O1": -0.91, "O2": -0.78, "O3": -0.87, "O4": -0.47}, "mean_basin_volumes_Å3": {"Ag": 17.3, "Ru": 10.0, "O": 12.1}}, "ground_state": {"method": "r²SCAN", "program": "our DFT code", "energy_above_hull_meV_per_atom": 49, "magnetic_order": "antiferromagnetic"}, "notes_on_the_results": {"notes": ["The remaining notes are on the crystal's structure and ground state.", "Another structure of this formula, one from the Materials Project in space group I4_1/a, lies 32 meV per atom below the crystal.", "Without a U, the gap in r²SCAN of a compound with moments on an open d shell can be several times too narrow.", "The ground state leaves out spin–orbit coupling, which is strong on Ru, and can change or remove the moments, and with them the order and any gap."]}, "run_times": {"this_property": ["Our DFT code, r²SCAN single point with Bader charges (12 atoms, 280 k-points, spin-polarised): 40 s on 16 vCPUs (AMD EPYC)."]}}